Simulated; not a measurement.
{"title": "A matched pair for the selective deposition of Mo: MoCl₅, with BuSH as the inhibitor, on Mo(110) and on crystalline HfO₂", "precursor": "MoCl₅ [molybdenum pentachloride]", "inhibitor": "BuSH [butanethiol]", "co-reactant": "H₂ [hydrogen]", "series": ["Selective deposition: MoCl₅ [molybdenum pentachloride], after BuSH [butanethiol], on two surfaces. The first is bare Mo(110), and the second is each member in turn"], "method": "Plane-wave PAW DFT, on periodic slabs. Learned potentials quenched any glass and proposed the poses and paths, and r²SCAN+rVV10 refined the lowest, so it gives the structures, bond lengths and charges. The other functionals' energies are single points on those structures, with hybrids only where the slab has a gap. A lower pose or path may exist, and only a few sorts of first reaction were searched. On a layer those were up to three sorts at what is left of the surface, and one attack on the inhibitor.", "known_errors": "Such calculations failed our test of whether they predict a measured selectivity. A kinetic rule, which we fixed beforehand, turned their energies into a call of growth on one surface, on the other, or with no selectivity. It was right for 22 of 50 published cases (44%), where always saying “no selectivity” is right for 25. Of the 25 selective cases it got 6 and had 3 backwards, and it called 9 of the other 25 selective. Where all the functionals agreed it was right for 19 of 38. On 24 further cases it got 11, as does that same guess. This tests the slabs, the energies and that rule together, and says nothing of any one energy's accuracy. The simpler comparisons of rates that are given here weren't tested themselves, and neither they nor the methods' agreement should be read as a forecast of whether or where a film grows. Each surface is one small, ideal patch, which is taken to stay as it is. A rate is that of the most reactive site that was found, however scarce, so a face with few such sites can seem as reactive as one with many. Steps, grain boundaries, dirt, later reactions, the precursor's decomposition in the gas and the growth of nuclei are left out, so a ratio of first steps' rates isn't a film's selectivity. This method's transition states missed our check against measurements: r²SCAN+rVV10 put 18 of 19, mostly of small molecules on silicon and metals, lower against the gas than experiments do, and was off by 0.38 eV on average (76% of their mean size, or 3.7 decades in a rate at 250 °C), and rev-vdW-DF2 by 0.30 eV (59%). A second check judged r²SCAN+rVV10's mean errors by pass marks that we fixed beforehand. Its measurements are mostly of small molecules, and its desorptions mostly of weakly bound ones, near 200 K. The 55 free-energy barriers to desorption from metals were 22% off, mostly too high, which passes, but is no better than guessing one value for all (rev-vdW-DF2 was 30% off, mostly too low, and misses). Without Au and Ag r²SCAN+rVV10's error is 32%, which would miss. The 31 on bare oxides and graphite were 18% off, which passes (rev-vdW-DF2 was 29% off, and misses). The 20 prefactors of desorption were 1.5 decades off, mostly too high, which only just passes, but is no better than guessing one value for all. The 16 free-energy barriers to a first reaction on metals were 26% off, mostly too low, which misses (rev-vdW-DF2 was 26% off, mostly too low, and misses). The 14 free-energy barriers to a layer's decomposition on metals were 51% off, mostly too high, which misses, and is no better than guessing one value for all (rev-vdW-DF2 was 50% off, and misses). The worst was four times too high, in a perfect layer that left its fragments no free site, and 3 more layers gave no value. The 10 chances that a precursor reacts at a collision were 4.2 decades off, too high in 8, which misses, and is no better than guessing one value for all (rev-vdW-DF2 was 4.0 decades off, too high in 8, and misses). About half of those references are our estimates from the dose that saturates a face, whereas the calculation is for its best site. The 12 chances that H₂ or CH₄ reacts at a collision with a metal were 1.6 decades off, too high in 12, which passes (rev-vdW-DF2 was 1.0 decades off, too high in 10, and passes). The 43 full layers' densities were 27% off, which misses. On metals the outcome was right for 42 of 43 molecules that react on heating, and 18 of 27 that leave whole, which misses. Another 5 of its slowest cases hadn't ended. No rate was checked for a precursor of Mo, Ru or Hf, on a native oxide, or for any precursor on a layer.", "definitions": "Energies are electronic ones, in eV, with no zero-point term. A binding energy, a top and a reaction energy count from the surface and the molecule apart, and are negative where they lie lower. A reaction's top is its highest saddle, or what stands in for one, and its products may lie higher still. Its barrier is that top above the whole molecule's bound state, as it's given. No barrier was searched between that state and the gas or a path's start, so the desorption barrier is taken as the binding's size. A reaction's values are those of the site where its path was followed, and its product may lie lower at another. A table of the fastest reaction's rates takes each method's own fastest at each temperature. But on a layer each reaction's way in from the gas was followed too, and gives the top where it's the harder step. A layer's loss counts from the intact layer, with any co-reactant apart. It's that of one of the better-held molecules, so a weaker one may go sooner, and the last ones later. A method that has no value for it is given r²SCAN+rVV10's in the fates. Those and the uptakes are a freshly dosed layer's, before any co-reactant. A star marks what is bound to the surface, and ·H a molecule or ligand that has taken up a hydrogen.", "rates": {"about": "Rates are by transition-state theory, from each named method's energies on r²SCAN+rVV10's structures, with a value for each temperature. The spread is the range of the methods' logarithms. rev-vdW-DF2 and optB88-vdW are close kin, so their agreement shows little. Gases are ideal, with their translation, rigid rotation, symmetry number and spin. Calculated vibrations are r²SCAN+rVV10's harmonic ones, of the whole molecule and of the surface's light atoms that it engages. A small imaginary one counts as real, and any under 50 cm⁻¹ is raised to that. Vibrations from the clean face are r²SCAN+rVV10's harmonic ones for the same sort of state without the inhibitor, so they leave out any entropy that crowding takes. Estimated vibrations come from a rule of ours, which turns a gas's rigid motions into soft vibrations and is fitted to calculated ones, so their prefactors are only typical ones. On 919 calculated states, most of them outside that fit, it misses the free energy's thermal part by 12% on average (about 13-fold in a rate at 280 °C), and by far more with bulky ligands, so it's shifted to match a like calculated state where there is one. Every site is taken to cover 0.2 nm², to match the calculated one, to ignore its neighbours and to trap each molecule that strikes it while it's empty. Desorption follows from that by detailed balance. “At once” marks a constant over kT/h, about 10¹³ s⁻¹, where this theory fails and no spread is given. A reaction's rate is how fast an unreacted site is converted for good, if that were its only reaction. A product can fall back until its by-product leaves, or until a further step uses it up, which is assumed to take a second. Only the time that a site spends unreacted is counted, unless a reaction's note says otherwise, so a rate can exceed that step's. A reaction with no barrier, whose product lies below the bound molecule, is taken straight from the gas, with no wait as that molecule, so its rate is an upper limit. A layer's group that leaves as a molecule counts as lost only once it's in the gas. An H atom that splits off an arriving molecule on a metal is assumed not to return. The rate includes the wait for a molecule, so it can't exceed the collisions, and methods that all reach that limit may still differ on the barrier. Tunnelling, other conformers and a weakly bound molecule's free gliding are left out, so the spread isn't the whole error. These are single steps on an ideal face, and not rates of growth.", "celsius": [250, 400, 550], "pressures_Pa": {"precursor": 10, "inhibitor": 100, "co-reactant": 100}}, "surfaces": {"Mo(110)": {"is": "bare Mo(110)", "work_function_eV": {"r²SCAN+rVV10": 4.74}}, "crystalline HfO₂": {"is": "hydroxylated monoclinic HfO₂(-111), with 2.3 terminal OH and 2.3 bridging OH per nm²", "note": "A terminal OH can lean over to bridge two Hf at almost no change of energy, so an adsorbate can move it. On the like face of ZrO₂ every OH is bridging.", "slab's_band_edges_from_the_vacuum_eV": {"r²SCAN+rVV10": {"highest_filled": -7.01, "lowest_empty": -2.15}, "HSE06-D3(BJ)": {"highest_filled": -7.74, "lowest_empty": -1.76}}}}, "precursor_on_the_clean_surfaces": {"Mo(110)": {"doubts": ["Some of these results are doubtful; see the notes after them."], "whole_molecule": {"held_by": "4 bonds between its Mo and the face's Mo and 8 bonds between its Cl and the face's Mo", "shortest_distances_Å": {"its Mo to the face's Mo": 2.58, "its Cl to the face's Mo": 2.41}, "its_most_stretched_bond": "Mo–Cl, by 16%", "bader_charge_of_the_bound_molecule_e": -1.8, "binding_energy_eV": {"r²SCAN+rVV10": -6.78, "rev-vdW-DF2": -6.31, "optB88-vdW": -6.23, "spread": "0.55 eV (8%)"}, "vibrations": "calculated", "desorption": {"log10_prefactor_per_second_at_400_C": 17.4, "log10_rate_constant_per_second": {"r²SCAN+rVV10": [-46.6, -32.3, -23.3], "rev-vdW-DF2": [-42.0, -28.8, -20.4], "optB88-vdW": [-41.3, -28.2, -19.9], "spread": [5.3, 4.1, 3.4]}}}, "fastest_reaction_by_r²SCAN+rVV10_at_400_C": {"equation": "MoCl₅ → MoCl₄* + Cl*", "doubts": ["Some of these results are doubtful; see the notes after them."], "sort": "scission of its Mo–Cl bond", "bader_charge_of_the_gas's_atoms_at_its_end_e": -2.19, "reaction_energy_eV": {"r²SCAN+rVV10": -7.56, "rev-vdW-DF2": -6.98, "optB88-vdW": -6.85, "spread": "0.71 eV (9%)"}, "vibrations": "calculated", "notes_on_the_results": {"doubts": ["No barrier was found on the path to its product, so its rate is an upper limit."]}}, "notes_on_the_results": {"doubts": ["The search for poses also met a reacted state (MoCl₅ → MoCl₃* + Cl* + Cl*) at about -7.7 eV in r²SCAN+rVV10, below the bound molecule and every product on the surface that is given. No path to it is given, so the molecule may be held more firmly than these values and rates suggest."]}}, "crystalline HfO₂": {"cell": "1.31 nm², 126 atoms before the gas, 1×1 k-points and 540 eV", "doubts": ["Some of these results are doubtful; see the notes after them."], "whole_molecule": {"held_by": "1 bond between its Mo and the face's O, 2 bonds between its Cl and the face's Hf and 1 hydrogen bond between its Cl and the face's H", "shortest_distances_Å": {"its Mo to the face's O": 1.8, "its Cl to the face's Hf": 2.57, "its Cl to the face's H": 2.39}, "its_most_stretched_bond": "Mo–Cl, by 17%", "bader_charge_of_the_bound_molecule_e": -0.45, "binding_energy_eV": {"r²SCAN+rVV10": -3.24, "rev-vdW-DF2": -2.77, "optB88-vdW": -3.01, "HSE06-D3(BJ)": -3.59, "ωB97M-V": -3.44, "spread": "0.82 eV (25%)"}, "vibrations": "calculated", "desorption": {"log10_prefactor_per_second_at_400_C": 17.2, "log10_rate_constant_per_second": {"r²SCAN+rVV10": [-12.4, -5.8, -1.6], "rev-vdW-DF2": [-7.9, -2.3, 1.3], "optB88-vdW": [-10.1, -4.0, -0.2], "HSE06-D3(BJ)": [-15.7, -8.4, -3.7], "ωB97M-V": [-14.3, -7.2, -2.8], "spread": [7.8, 6.1, 5.0]}}}, "fastest_reaction_by_r²SCAN+rVV10_at_400_C": {"equation": "O–H* + MoCl₅ → O–MoCl₄* + HCl, with that O pulled off the face", "sort": "exchange of its Cl with the face's O–H", "lengths_at_its_top_Å": {"O–H, parting": 1.02, "H–Cl, forming": 1.8, "Mo–O, forming": 1.95}, "reaction_energy_with_the_by_product_in_the_gas_eV": {"r²SCAN+rVV10": -2.9, "rev-vdW-DF2": -2.37, "optB88-vdW": -2.52, "HSE06-D3(BJ)": -3.15, "spread": "0.78 eV (27%)"}, "desorption_barrier_of_the_by_product_eV": {"r²SCAN+rVV10": 0.48, "rev-vdW-DF2": 0.39, "optB88-vdW": 0.46, "HSE06-D3(BJ)": 0.46, "spread": "0.09 eV (19%)"}, "vibrations": "calculated and estimated", "log10_prefactor_per_second_at_400_C": 13.0, "notes_on_the_results": {"doubts": ["A path with a saddle 0.80 eV lower was passed over, for its poorer product or its other stages."]}}, "other_reactions": [{"equation": "MoCl₅ → MoCl₄* + Cl*", "doubts": ["Some of these results are doubtful; see the notes after them."], "r²SCAN+rVV10": {"reaction_energy_eV": -3.8}, "notes_on_the_results": {"doubts": ["At 400 °C its product mostly falls back.", "Its saddle is DFT's version of a proposed path's top, and wasn't joined to the reactants and the product, so a higher one may lie on the way."]}}], "notes_on_the_results": {"doubts": ["The face has rearranged under the bound molecule, in that 1 of its Hf–O and 1 of its O–H bonds parted. The binding includes that, and no barrier to it was searched for.", "D3's coefficients for Mo switch near these structures, by a step of about 0.11 eV for each such atom, so HSE06-D3(BJ)'s values are less sure."]}}}, "inhibitor_on_the_clean_surfaces": {"Mo(110)": {"whole_molecule": {"held_by": "2 bonds between its S and the face's Mo", "shortest_distances_Å": {"its S to the face's Mo": 2.42}, "bader_charge_of_the_bound_molecule_e": -0.24, "binding_energy_eV": {"r²SCAN+rVV10": -2.05, "rev-vdW-DF2": -1.85, "optB88-vdW": -1.84, "spread": "0.21 eV (10%)"}, "vibrations": "calculated", "desorption": {"log10_prefactor_per_second_at_400_C": 17.8, "log10_rate_constant_per_second": {"r²SCAN+rVV10": [-0.9, 3.3, 5.9], "rev-vdW-DF2": [1.0, 4.8, 7.1], "optB88-vdW": [1.1, 4.9, 7.2], "spread": [2.0, 1.6, 1.3]}}}, "fastest_reaction_by_r²SCAN+rVV10_at_400_C": {"equation": "BuSH → C₄H₉S* + H*", "sort": "a reaction in which its S–H bond parts", "lengths_at_its_top_Å": {"S–H, parting": 1.41}, "bader_charge_of_the_gas's_atoms_at_its_end_e": -1.1, "reaction_energy_eV": {"r²SCAN+rVV10": -3.77, "rev-vdW-DF2": -3.44, "optB88-vdW": -3.4, "spread": "0.37 eV (10%)"}, "vibrations": "calculated and estimated", "log10_prefactor_per_second_at_400_C": 12.4}, "other_reactions": [{"equation": "BuSH → SBu* + H*, by S–H scission", "r²SCAN+rVV10": {"reaction_energy_eV": -3.78}}, {"equation": "BuSH → C₄H₉S* + H*, by C–H scission", "r²SCAN+rVV10": {"reaction_energy_eV": -2.39}}]}, "crystalline HfO₂": {"cell": "1.31 nm², 126 atoms before the gas, 1×1 k-points and 540 eV", "whole_molecule": {"held_by": "1 bond between its S and the face's Hf and 1 hydrogen bond between its H and the face's O", "shortest_distances_Å": {"its S to the face's Hf": 2.85, "its H to the face's O": 1.86}, "bader_charge_of_the_bound_molecule_e": 0.04, "binding_energy_eV": {"r²SCAN+rVV10": -1.26, "rev-vdW-DF2": -1.06, "optB88-vdW": -1.25, "HSE06-D3(BJ)": -1.35, "ωB97M-V": -1.27, "spread": "0.29 eV (23%)"}, "vibrations": "calculated", "desorption": {"log10_prefactor_per_second_at_400_C": 17.7, "log10_rate_constant_per_second": {"r²SCAN+rVV10": [6.9, 9.3, 10.8], "rev-vdW-DF2": [8.7, 10.7, 12.0], "optB88-vdW": [6.9, 9.3, 10.8], "HSE06-D3(BJ)": [5.9, 8.6, 10.2], "ωB97M-V": [6.8, 9.2, 10.8], "spread": [2.8, 2.1, 1.8]}}}, "fastest_reaction_by_r²SCAN+rVV10_at_400_C": {"equation": "OH* + BuSH → SBu* + H₂O (one of its paths)", "sort": "condensation of its S–H with the face's O–H group", "lengths_at_its_top_Å": {"S–H, parting": 1.61, "H–O, forming": 1.26, "Hf–S, forming": 3.74}, "desorption_barrier_of_the_by_product_eV": {"r²SCAN+rVV10": 0.71, "rev-vdW-DF2": 0.65, "optB88-vdW": 0.69, "HSE06-D3(BJ)": 0.7, "ωB97M-V": 0.65, "spread": "0.06 eV (8%)"}, "vibrations": "calculated", "log10_prefactor_per_second_at_400_C": 12.8}, "other_reactions": [{"equation": "BuSH → SBu* + H*, by S–H scission", "r²SCAN+rVV10": {"reaction_energy_eV": -1.22}, "notes_on_the_results": {"doubts": ["At 400 °C its product mostly falls back."]}}, {"equation": "OH* + BuSH → SBu* + H₂O (one of its paths)", "notes_on_the_results": {"doubts": ["A path with a saddle 0.25 eV lower was passed over, for its poorer product or its other stages."]}}]}}, "inhibitor_layers": {"Mo(110)": {"form": "a layer of C₄H₉S from BuSH, held by S–Mo bonds (BuSH → C₄H₉S* + ½ H₂)", "molecules_in_the_cell": 9, "molecules_per_nm2": 5.9, "height_Å": 7.8, "bonds_to_the_face": {"S–Mo": {"for_each_molecule": 3.0, "mean_Å": 2.52}}, "share_of_the_face_hidden_from_above": 1.0, "widest_opening_from_above_Å": 0.0, "widest_opening_with_one_missing_Å": 0.5, "energy_of_adding_the_first_eV": {"r²SCAN+rVV10": -3.02, "rev-vdW-DF2": -2.81, "optB88-vdW": -2.8, "spread": "0.22 eV (7%)"}, "loss_by_heat": {"equation": "C₄H₉S* → C₄H₉* + S*", "doubts": ["Some of these results are doubtful; see the notes after them."], "reaction_energy_eV": {"r²SCAN+rVV10": -0.21, "rev-vdW-DF2": -0.24, "optB88-vdW": -0.14, "spread": "0.10 eV (48%)"}, "vibrations": "calculated and estimated", "notes_on_the_results": {"doubts": ["By r²SCAN+rVV10 at 400 °C its product mostly falls back, so its rate of crossing is an upper limit on its decomposing by this path.", "In C₄H₉S* → C₄H₉* + S* nothing was followed to the gas. Its products were reached by no joined path, and may still lie far above their lowest places. So the molecule may decompose nearly as fast as it crosses that top.", "Its reaction energy is that of a lower form of the product, to which no way was calculated.", "The layer is crowded, in that its weakest molecule gains 0.7 eV less than a lone one in r²SCAN+rVV10. Any one molecule's loss can relieve that, so a fast loss may only thin the layer."]}}, "loss_by_H₂": {"equation": "C₄H₉S* + H₂ → BuSH + H*", "doubts": ["Some of these results are doubtful; see the notes after them."], "reaction_energy_with_the_by_product_in_the_gas_eV": {"r²SCAN+rVV10": 1.88, "rev-vdW-DF2": 1.78, "optB88-vdW": 2.0, "spread": "0.22 eV (12%)"}, "vibrations": "calculated", "log10_rate_per_molecule_per_second": {"r²SCAN+rVV10": [-10.2, -2.1], "rev-vdW-DF2": [-7.8, -3.8, -1.6], "optB88-vdW": [-9.7, -5.4, -2.9]}, "notes_on_the_results": {"doubts": ["Its saddle is that of one stage of the reaction, and wasn't joined to the reactants and the product, so a higher one may lie on the way.", "The saddle relaxes back to a split H₂, whose energy is known only in r²SCAN+rVV10. The other methods' rates shift that by their median difference in 35 like losses on this face.", "This is of H₂'s binding. No bound state of the whole molecule was found.", "The layer is crowded, in that its weakest molecule gains 0.7 eV less than a lone one in r²SCAN+rVV10. Any one molecule's loss can relieve that, so a fast loss may only thin the layer."]}}}, "crystalline HfO₂": {"form": "a layer of C₄H₉S from BuSH, held by S–Hf bonds, in place of some of the face's OH (BuSH + OH* → C₄H₉S* + H₂O)", "molecules_in_the_cell": 5, "molecules_per_nm2": 3.8, "bonds_to_the_face": {"S–Hf": {"for_each_molecule": 1.8, "mean_Å": 2.67}}, "share_of_the_face_hidden_from_above": 0.94, "widest_opening_from_above_Å": 2.1, "widest_opening_with_one_missing_Å": 2.8, "face's_protons_left_in_the_cell": {"O–H": 1}, "energy_of_adding_the_first_eV": {"r²SCAN+rVV10": -0.35, "rev-vdW-DF2": -0.24, "optB88-vdW": -0.33, "HSE06-D3(BJ)": -0.62, "ωB97M-V": -0.41, "spread": "0.38 eV (109%)"}, "loss_by_heat": {"equation": "C₄H₉S* + H* → BuSH", "doubts": ["Some of these results are doubtful; see the notes after them."], "note": "In r²SCAN+rVV10 its top is crossed far faster than this, and the rate is set by the escape of what leaves.", "reaction_energy_with_the_by_product_adsorbed_eV": {"r²SCAN+rVV10": 0.66, "rev-vdW-DF2": 0.55, "optB88-vdW": 0.52, "HSE06-D3(BJ)": 0.73, "ωB97M-V": 0.67, "spread": "0.21 eV (32%)"}, "reaction_energy_with_the_by_product_in_the_gas_eV": {"r²SCAN+rVV10": 1.94, "rev-vdW-DF2": 1.71, "optB88-vdW": 1.94, "HSE06-D3(BJ)": 2.13, "ωB97M-V": 2.07, "spread": "0.42 eV (22%)"}, "vibrations": "calculated", "notes_on_the_results": {"doubts": ["Its saddle is very loose, or another motion's.", "The step C₄H₉S* + H* → BuSH uses up a cell's 1 remaining acidic H, so by itself it can take at most 1 of its 5 molecules, and only thins the layer.", "The layer is crowded, in that its weakest molecule gains 0.5 eV less than a lone one in r²SCAN+rVV10. Any one molecule's loss can relieve that, so a fast loss may only thin the layer."]}}, "notes_on_the_results": {"doubts": ["At 200 °C, with the inhibitor at 100 Pa and what it gives off at 0.1 Pa, this layer's free energy is about 0.3 eV a cell above that of a layer of 3 molecules, by r²SCAN+rVV10 and a lone molecule's thermal terms. So it would fill only with more of the inhibitor, or less of that gas."]}}}, "precursor_on_a_full_layer": {"Mo(110)": {"note": "These take the layer as given, though r²SCAN+rVV10 doesn't show it to stay at 250 or 400 or 550 °C.", "cell": "1.54 nm², with 214 atoms in the slab and its layer, 2×2 k-points and a cutoff of 510 eV", "doubts": ["Some of these results are doubtful; see the notes after them."], "whole_molecule": {"held_by": "the charge that it has traded with the surface, with no bond or hydrogen bond, going by distances", "shortest_distances_Å": {"its Mo to an inhibitor's H": 2.75}, "height_of_its_Mo_above_the_undisturbed_layer's_highest_heavy_atom_Å": 2.9, "bader_charge_of_the_bound_molecule_e": -0.74, "binding_energy_eV": {"r²SCAN+rVV10": -1.75, "rev-vdW-DF2": -1.33, "optB88-vdW": -1.53, "spread": "0.42 eV (24%)"}, "vibrations": "estimated", "desorption": {"log10_prefactor_per_second_at_400_C": 16.8, "log10_rate_constant_per_second": {"r²SCAN+rVV10": [1.4, 4.8, 7.0], "rev-vdW-DF2": [5.4, 8.0, 9.6], "optB88-vdW": [3.5, 6.5, 8.4], "spread": [4.0, 3.2, 2.6]}}}, "notes_on_the_results": {"doubts": ["The whole precursor binds more strongly once it has entered between the inhibitors, which is listed as a reaction.", "The bound precursor is partly or wholly an ion, with no bond to the face or the layer. Such ions repel, so this binding holds only for about one to a cell, and doesn't show that they would fill the sites. No hybrid checked that transfer of charge, which semilocal functionals tend to overstate."]}}, "crystalline HfO₂": {"note": "These take the layer as given, though r²SCAN+rVV10 doesn't show it to stay at 250 or 400 or 550 °C.", "cell": "1.31 nm², with 186 atoms in the slab and its layer, 1×1 k-points and a cutoff of 540 eV", "not_searched": ["The products of scission of its Mo–Cl bond didn't keep their bonds as DFT relaxed them."], "whole_molecule": {"held_by": "bonding of its Mo to an inhibitor's S and bonding of its Cl to the face's Hf", "shortest_distances_Å": {"its Cl to the face's Hf": 2.74, "its Mo to an inhibitor's S": 2.37}, "height_of_its_Mo_above_the_undisturbed_layer's_highest_heavy_atom_Å": -2.6, "bader_charge_of_the_bound_molecule_e": -0.52, "binding_energy_eV": {"r²SCAN+rVV10": -1.67, "rev-vdW-DF2": -1.39, "optB88-vdW": -1.69, "HSE06-D3(BJ)": -1.89, "spread": "0.50 eV (30%)"}, "vibrations": "estimated", "desorption": {"log10_prefactor_per_second_at_400_C": 18.5, "log10_rate_constant_per_second": {"r²SCAN+rVV10": [3.2, 6.6, 8.8], "rev-vdW-DF2": [5.9, 8.7, 10.5], "optB88-vdW": [3.0, 6.5, 8.7], "HSE06-D3(BJ)": [1.1, 5.0, 7.4], "spread": [4.8, 3.7, 3.1]}}}, "other_reactions": [{"equation": "O–H* + MoCl₅ → O–MoCl₄* + HCl", "doubts": ["Some of these results are doubtful; see the notes after them."], "r²SCAN+rVV10": {"reaction_energy_with_the_by_product_in_the_gas_eV": 0.16}, "notes_on_the_results": {"doubts": ["Its saddle wasn't followed down to the reactants and the products.", "In the learned potential its products didn't keep the equation's bonds while they lay together on the surface, so only their energy apart is given.", "Other bonds changed too, or an inhibitor was pushed up, and the energies include that."]}}]}}, "precursor_on_a_layer_with_one_molecule_missing": {"Mo(110)": {"note": "These take the layer as given, though r²SCAN+rVV10 doesn't show it to stay at 250 or 400 or 550 °C.", "cell": "1.54 nm², with 200 atoms in the slab and its layer, 2×2 k-points and a cutoff of 510 eV", "doubts": ["Some of these results are doubtful; see the notes after them."], "not_searched": ["The products of scission of its Mo–Cl bond didn't keep their bonds as DFT relaxed them."], "whole_molecule": {"held_by": "the charge that it has traded with the surface, with no bond or hydrogen bond, going by distances", "shortest_distances_Å": {"its Cl to an inhibitor's H": 2.59}, "height_of_its_Mo_above_the_undisturbed_layer's_highest_heavy_atom_Å": 1.5, "bader_charge_of_the_bound_molecule_e": -0.89, "binding_energy_eV": {"r²SCAN+rVV10": -2.23, "rev-vdW-DF2": -1.7, "optB88-vdW": -1.92, "spread": "0.53 eV (24%)"}, "vibrations": "estimated", "desorption": {"log10_prefactor_per_second_at_400_C": 16.8, "log10_rate_constant_per_second": {"r²SCAN+rVV10": [-3.3, 1.2, 4.1], "rev-vdW-DF2": [1.8, 5.2, 7.3], "optB88-vdW": [-0.2, 3.6, 6.0], "spread": [5.1, 4.0, 3.2]}}}, "fastest_reaction_by_r²SCAN+rVV10_at_400_C": {"doubts": ["Some of these results are doubtful; see the notes after them."], "sort": "an attack at the S that anchors the inhibitor, with a ligand going to the face's Mo", "vibrations": "estimated", "log10_prefactor_per_second_at_400_C": 12.2, "notes_on_the_results": {"doubts": ["A constrained structure stands in for its transition state, so its rate is rough.", "Its top is a structure with the whole precursor held where its way in between the inhibitors was hardest in the learned potential. That top, and so the barrier, are those of getting in between the inhibitors, and not of the change in bonds.", "The surface without what leaves was built afresh from the undisturbed layer, which gave a lower form than the search's own. No path to that form was searched.", "Other bonds changed too, or an inhibitor was pushed up, and the energies include that."]}}, "notes_on_the_results": {"doubts": ["The whole precursor binds more strongly once it has entered between the inhibitors, which is listed as a reaction.", "The bound precursor is partly or wholly an ion, with no bond to the face or the layer. Such ions repel, so this binding holds only for about one to a cell, and doesn't show that they would fill the sites. No hybrid checked that transfer of charge, which semilocal functionals tend to overstate."]}}}, "comparison": {"about": "These are calculated steps on ideal slabs, and no forecast of whether or where a film grows, even where the methods agree. A rule that we built on such steps called 22 of 50 published cases of selective deposition rightly (44%), where always saying “no selectivity” gets 25. What follows comes from the same states as the rates above. The precursor's uptake is how often an empty site gains it for at least a second. Where the bound molecule stays that long, every collision is assumed to count, less any that a calculated saddle before that state turns back. Otherwise it's the collisions times the chance of its likeliest reaction that leaves its central atom there. It has a range where a product can fall back or carry that atom off, or where the whole molecule, if it ignored its neighbours, would fill most sites but leaves within a second, as the further step that uses that state up takes a second or no time. Where r²SCAN+rVV10 has a by-product leave within that second, its calculated exit is the further step, and gives no range. By our own criterion the inhibitor stays where a lone molecule takes the layer's form within 100 s at 100 Pa, and then can't return to the gas within a second. A form that loses an H to a metal, or an acidic one to a bare metallic nitride's N or a metal's adsorbed O (whose hop to the metal is assumed), stays instead unless it's over 0.2 eV uphill in free energy, with that H adsorbed or gone as H₂ at 0.1 Pa, and always where we lack the H's energy. The layer is then taken to be complete, unless heat removes one of its molecules, or takes one over the top of a scission on a metal (other than a β hydrogen's), within a second, which may only thin it, and the precursor then has no rate. Nor has it where a form that wouldn't last crosses such a top, or loses one of two fragments other than H, sooner than it returns to the gas. Otherwise, where no form stays the surface is taken to be clean, though a few molecules may still break there, and where only another form does, whose layer wasn't calculated, the precursor has no rate. A layer is full by our own cut-off on what a further molecule gains, and a missing molecule's site is as it was before the inhibitor came. Further bonds, cross-links and reactions of a molecule's leftover ligands are left out, and only a few sorts of loss were searched. A form that has given off a by-product is assumed not to return, though on a hydroxylated oxide it might, by taking a neighbouring OH's proton.", "the_inhibitor's_fate": {"Mo(110)": {"r²SCAN+rVV10": ["thins or decomposes", "thins or decomposes", "thins or decomposes"], "rev-vdW-DF2": ["thins or decomposes", "thins or decomposes", "thins or decomposes"], "optB88-vdW": ["thins or decomposes", "thins or decomposes", "thins or decomposes"]}, "crystalline HfO₂": {"r²SCAN+rVV10": ["is thinned by heat", "is thinned by heat", "is thinned by heat"], "rev-vdW-DF2": ["is thinned by heat", "is thinned by heat", "is thinned by heat"], "optB88-vdW": ["is thinned by heat", "is thinned by heat", "is thinned by heat"], "HSE06-D3(BJ)": ["stays", "is thinned by heat", "is thinned by heat"], "ωB97M-V": ["stays", "is thinned by heat", "is thinned by heat"]}}, "log10_of_the_precursor's_uptake_on_Mo(110)_over_that_on_crystalline HfO₂": {"without the inhibitor": {"r²SCAN+rVV10": [0.0, 0.0, 0.0], "rev-vdW-DF2": [0.0, 0.0, 0.0], "optB88-vdW": [0.0, 0.0, 0.0], "spread": [0.0, 0.0, 0.0]}}, "at_400_C": {"without the inhibitor": "By r²SCAN+rVV10, on Mo(110) the precursor binds by 6.8 eV and stays, and is assumed to be taken up at every collision, which is an upper limit, as any barrier on its way in is left out. On crystalline HfO₂ the precursor binds by 3.2 eV and stays, and is assumed to be taken up at every collision, which is an upper limit, as any barrier on its way in is left out. On crystalline HfO₂ the face has to rearrange to reach its bound state. Its calculated uptake is within tenfold on the two by all 3 methods. It's over 1 s⁻¹ on both by all 3 methods."}}, "run_times": {"about": "Measured hours of all the calculations that this pair draws on, most of which other records share. A card is a GPU.", "programs": ["dft", "dft", "PET-MAD-S 1.6.0", "simple-dftd3 1.7"], "r²SCAN+rVV10": {"core_hours": 2382.32}, "rev-vdW-DF2": {"core_hours": 342.65}, "optB88-vdW": {"core_hours": 294.89}, "HSE06-D3(BJ)": {"core_hours": 329.93}, "ωB97M-V": {"core_hours": 696.71, "card_hours": 0.01}, "searches, and other runs": {"core_hours": 893.83, "card_hours": 0.36}}}